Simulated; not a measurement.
{"property": "capture of carriers at a defect's level", "host": "3C-SiC", "formula": "SiC", "space_group": "F-43m", "defect": "an interstitial C", "symbol": "C_i", "level": "(+2/+1)", "series": ["Capture at the levels of C_i in 3C-SiC", "Capture at the (+2/+1) level of C_i in 3C-SiC, alone and with a neighbouring defect", "Capture at the (+2/+1) level of interstitials in 3C-SiC", "Capture at the (+2/+1) level of interstitial C, in several hosts"], "method": "Every value is calculated by DFT, and not measured, in our plane-wave PAW DFT code. Each is under its method's name: the screened hybrid HSE06; DD-r²SCAN, which is r²SCAN with a share of 1/ε∞ = 0.153 of unscreened exact exchange; the middle-range hybrid HISS; or plain r²SCAN, whose gap is too narrow. The cell has 216 sites, on r²SCAN's lattice, with a shifted 2×2×2 k-mesh and smooth cutoffs centred on 390 eV (HSE06, DD-r²SCAN, HISS and r²SCAN). Each charge's start came from a search of many sites, shapes and spins in r²SCAN and HSE06. HSE06 relaxed those starts. To find two states that a downhill path joins, one charge's structure is then given the other charge and relaxed. Each method relaxed both states at those spins, and followed each along the line through the minima, with closed shells kept unpolarised. Lower electronic states were searched for at both minima's structures, and not at the other points. The points take a looser SCF tolerance than the default, which moved a test's energy by under 0.2 meV. Where the carrier leaves its orbital on the defect, the difference of the two curves is extended as a straight line. Levels have Kumagai and Oba's correction (Phys. Rev. B 89, 195205), and count from that method's own band edges. The ions beyond the cell are added, as a second vibration that a point charge displaces, to the relaxation energies, Huang–Rhys factors, light, barriers and cross-sections. Cross-sections follow Alkauskas, Yan and Van de Walle (Phys. Rev. B 90, 075202), on each method's anharmonic curves. All take HSE06's electron–phonon coupling with the bands within 26 meV of the edge, uncorrected for the cell's charge, and a point charge's Sommerfeld factor at HSE06's harmonic mean mass. That analysis is by our own code. There is no spin–orbit coupling, dispersion term, vibrational entropy or narrowing of the gap by vibrations.", "lab_check": {"result": "This kind missed most of the marks that were set before it was compared with measurements. Only its levels passed. The figures are HSE06's, mostly for Si, Ge and GaN, and no gate oxide or silicon nitride was checked.", "levels": "Passed in HSE06 and DD-r²SCAN, and missed in the other two. 55 of 57 were found, and missed by 0.13 eV on average (10% of the gap), and by up to 0.67. DD-r²SCAN's missed by 0.13, HISS's by 0.18 and r²SCAN's by 0.28. Differences within a host missed by 0.14 eV, which is 90% of their mean size, though those over 0.2 eV had the right sign in 93% of pairs. The only three in oxides (Ga₂O₃ and ZnO) were all about 0.4 eV too shallow (34 to 71% of their depth). HSE06's gaps of GaN and AlN are 8% too narrow, and the other hybrids' 5 to 16% too wide. Oxides' gaps may be further off.", "relaxation_energies": "Missed. 20 were too large by 0.17 eV on average (53% of the measured mean), as an offset and not a factor, and the other hybrids' were larger still. In GaN about 0.07 eV of that comes from how the measured ones are defined. Changes within a host were good to 28%, and those over 0.1 eV had the right sign in 96% of pairs. Ten phonon energies were 37% too low, largely as they leave out the ions beyond the cell.", "light": "Missed. All 16 energies were too low, by 0.45 eV on average (17%; DD-r²SCAN's missed by 12% and HISS's by 11%) and by up to 1.3 in ZnO, though changes over 0.2 eV within a host all had the right sign. Ten widths in GaN were within 11% on average, but their order was unreliable.", "cross_sections": "Missed badly. 30 of 44 got a value. The 16 that release under three times their relaxation energy were off by a median factor of 10, and by up to 10⁵. The other 14 were off by a median factor of about 6,000, and by up to 10¹⁰ or more, nearly all too low, as were all 7 at attractive centres.", "barriers": "Missed. The cross-sections' own had a value for only 11, which missed by 0.02 eV on average, or as much as their size. Of the 16 classical barriers on the curves, 8 were under 0.1 eV, and the rest were 0.12 to 2.3 eV. So a high barrier or a small cross-section here doesn't show that the real capture is slow."}, "known_error": "A random sample, of 69 levels of 25 defects, was repeated in HSE06 in a cell about twice as large, at one k-point. In gaps over 2 eV the levels moved by 0.3% of the gap on average, the relaxation energies by 1.5% of their mean and the barriers by 5% of theirs. In narrower gaps those were 1.3%, 7% and 27%, the last mostly in a few cases. Cross-sections typically moved under twofold, but at worst by over 10⁵ (in Ge). By the later, fuller set of those repeats, about one in nine distances between the minima, and one in seven Huang–Rhys factors, moved by 10% or more. Searching 26 crossings in all coordinates changed their barriers by about 20% of their mean, and lowered 5 by over 0.1 eV. In a small cell, VASP's HSE06 repeated 172 sums of the two relaxation energies to 0.3% of their mean in the wider gaps, and to 0.5% in the narrower. In one more it ended in another electronic state, and was 55% higher. A barrier that rests on an extended curve is rough. Searching 47 defects again, with three times the random moves, found a state that was over 0.1 eV lower at 5 of their 154 stable charges (3%), all in oxides.", "definitions": "Q is the mass-weighted distance along the straight line from the higher charge's minimum (x = 0) to the lower's (x = 1). A charge's relaxation energy is its energy at the other's structure above its own minimum. Its phonon energy is from the cell's curvature along Q about that minimum, and its Huang–Rhys factor counts the phonons in its relaxation. A barrier on the curves is the least classical energy at which the two states meet, with the carrier at its band's edge. Tunnelling or a crossing off the line can make a real activation energy far lower, and a repulsive centre's field adds to it. Marcus's is (released − λ)²/4λ, for the mean relaxation energy λ, where the two are within twofold. A capture is inverted if it releases more than the final charge's relaxation energy. Light's energies are vertical ones, between the level and that band's edge. They're given where they lie in the gap and both charges keep the carrier on the defect, and don't show that it glows. A width is at half height, for a Gaussian. It takes one vibration along the line for all those in the cell, and so is narrower than they would give wherever soft and stiff ones both take part. A cross-section is for direct capture by many phonons alone, into one final structure, and is the coefficient over √(3kT/m), with the density-of-states mass. It leaves out capture through excited or hydrogen-like states, other vibrations, Auger capture and light, so a real one can be far larger. The carrier is taken to be in its band, though many oxides trap holes by themselves. A host's atom between the sites, with an empty site beside it, has sometimes just swung aside by about 1 Å, with its bonds whole. A small v is a vacancy.", "notes_with_values_in_HSE06_unless_they_name_another_method": ["Some of these results are doubtful; see the notes after them."], "band_gap_eV": {"HSE06": 2.23, "DD-r²SCAN": 2.6, "HISS": 2.75, "r²SCAN": 1.72}, "level_above_valence_band_eV": {"HSE06": 1.06, "DD-r²SCAN": 1.13, "HISS": 1.23, "r²SCAN": 0.7}, "distance_between_the_minima_u½Å": {"HSE06": 1.08, "DD-r²SCAN": 1.06, "HISS": 1.09, "r²SCAN": 1.03}, "longest_move_of_an_atom_Å": {"HSE06": 0.08, "DD-r²SCAN": 0.08, "HISS": 0.08, "r²SCAN": 0.07}, "part_of_each_relaxation_energy_from_ions_beyond_the_cell_eV": 0.08, "states": [{"charge": 2, "net_spin_μB": 0, "structure_in_HSE06": "One C lies 0.63 Å from a 4-fold site of C, with 1 C at 1.26 Å and 2 Si at 1.89 Å. Of the host's other atoms, these have drawn apart: Si–C from 1.89 to 2.62 Å and Si–C from 1.89 to 2.63 Å.", "relaxation_energy_eV": {"HSE06": 0.55, "DD-r²SCAN": 0.55, "HISS": 0.61, "r²SCAN": 0.49}, "phonon_energy_meV": {"HSE06": 58, "DD-r²SCAN": 60, "HISS": 62, "r²SCAN": 58}, "Huang_Rhys_factor": {"HSE06": 8.7, "DD-r²SCAN": 8.6, "HISS": 9.3, "r²SCAN": 7.8}}, {"charge": 1, "net_spin_μB": 1, "structure_in_HSE06": "One C lies 0.65 Å from a 4-fold site of C, with 1 C at 1.31 Å and 2 Si at 1.83 Å. Of the host's other atoms, these have drawn apart: Si–C from 1.89 to 2.60 Å and Si–C from 1.89 to 2.60 Å.", "relaxation_energy_eV": {"HSE06": 0.58, "DD-r²SCAN": 0.59, "HISS": 0.61, "r²SCAN": 0.47}, "phonon_energy_meV": {"HSE06": 61, "DD-r²SCAN": 62, "HISS": 64, "r²SCAN": 60}, "Huang_Rhys_factor": {"HSE06": 8.9, "DD-r²SCAN": 8.9, "HISS": 8.9, "r²SCAN": 7.2}}], "electron_capture": {"reaction": "C_i(+2) + e⁻ → C_i(+1)", "centre": "attractive", "energy_released_eV": {"HSE06": 1.17, "DD-r²SCAN": 1.47, "HISS": 1.52, "r²SCAN": 1.02}, "barrier_rests_on_an_extended_curve_in": "HSE06, DD-r²SCAN, HISS and r²SCAN", "Marcus's_barrier_eV": {"HSE06": 0.16, "DD-r²SCAN": 0.35, "HISS": 0.34, "r²SCAN": 0.15}, "emitted_light_eV": {"HSE06": 0.59, "DD-r²SCAN": 0.88, "HISS": 0.91, "r²SCAN": 0.55}, "its_width_at_0_K_eV": {"HSE06": 0.47, "DD-r²SCAN": 0.48}, "absorbed_light_that_frees_the_carrier_eV": {"HSE06": 1.72, "DD-r²SCAN": 2.02, "HISS": 2.14, "r²SCAN": 1.51}, "doubts_on_the_cross_section": "The coupling along the line is very weak, as it is where symmetry forbids it, so other vibrations, or a band just past the edge, may carry the capture. An attractive centre often captures much faster through its hydrogen-like states.", "direct_multiphonon_cross_section_at_300_K_cm²": {"HSE06": 5.5e-19, "DD-r²SCAN": 3.4e-20, "HISS": 6e-20, "r²SCAN": 8.9e-19}, "its_range_among_the_hybrids_in_decades": 1.2, "in_HSE06": {"coupling_eV_per_u½Å": 0.0004, "coupling_taken_at": "C_i(+1)", "Sommerfeld_factor_at_300_K": 18.0, "coefficient_at_300_K_cm³_per_s": 1.1e-11, "cross_section_cm²": {"150 K": 8.1e-19, "450 K": 5.5e-19}, "its_activation_energy_near_300_K_eV": -0.01}}, "hole_capture": {"reaction": "C_i(+1) + h⁺ → C_i(+2)", "centre": "repulsive", "energy_released_eV": {"HSE06": 1.06, "DD-r²SCAN": 1.13, "HISS": 1.23, "r²SCAN": 0.7}, "barrier_on_the_curves_eV": {"r²SCAN": 0.03}, "Marcus's_barrier_eV": {"HSE06": 0.11, "DD-r²SCAN": 0.14, "HISS": 0.16, "r²SCAN": 0.03}, "emitted_light_eV": {"HSE06": 0.51, "DD-r²SCAN": 0.58, "HISS": 0.62, "r²SCAN": 0.22}, "its_width_at_0_K_eV": {"DD-r²SCAN": 0.45, "HISS": 0.47}, "absorbed_light_that_frees_the_carrier_eV": {"HSE06": 1.64, "DD-r²SCAN": 1.73, "HISS": 1.84, "r²SCAN": 1.17}, "direct_multiphonon_cross_section_at_300_K_cm²": {"HSE06": 1.9e-19, "DD-r²SCAN": 1.1e-19, "HISS": 1e-19, "r²SCAN": 5e-19}, "its_range_among_the_hybrids_in_decades": 0.3, "in_HSE06": {"coupling_eV_per_u½Å": 0.023, "coupling_taken_at": "C_i(+1)", "Sommerfeld_factor_at_300_K": 0.0067, "coefficient_at_300_K_cm³_per_s": 1.6e-12, "cross_section_cm²": {"150 K": 3.2e-20, "450 K": 5.2e-19}, "its_activation_energy_near_300_K_eV": 0.07}}, "agreement_between_methods": {"the_level_lies": {"in the gap's lower half": "HSE06, DD-r²SCAN, HISS and r²SCAN"}, "the_lower_barrier_on_the_curves_is": {"neither, within 0.05 eV or both too high": "HSE06", "the hole's": "DD-r²SCAN, HISS and r²SCAN"}, "the_electron's_capture_is": {"inverted": "HSE06, DD-r²SCAN, HISS and r²SCAN"}, "the_hole's_capture_is": {"inverted": "HSE06, DD-r²SCAN, HISS and r²SCAN"}, "range_of_λ_among_the_hybrids_as_percent_of_its_mean": 8}, "atoms_in_HSE06": {"orbital_that_takes_the_carrier": "By Löwdin's projections at x = 0.5 and one k-point, which can make like atoms differ, it has 32% on C2 (mostly p) and 32% on C1 (mostly p), and 3% on the half of the atoms that is furthest from the defect.", "bonds_and_near_distances_that_change_most_Å_from_+2_to_+1": ["Si3–C2 1.891 → 1.829", "Si2–C1 1.891 → 1.829", "Si4–C2 1.891 → 1.829", "C1–Si1 1.891 → 1.829", "C1–C2 1.256 → 1.308", "C3–Si5 1.893 → 1.861"], "columns": "atom | place at x = 0, in Å from the defect's middle | move to x = 1, in Å | moments at x = 0 and 1, in μB | Bader charges likewise", "nearest_atoms": ["C1 | 0.00 0.00 0.00 | 0.00 -0.03 0.00 | 0.00 0.29 | -0.98 -1.26", "C2 | 0.00 1.26 0.00 | 0.00 0.03 0.00 | 0.00 0.29 | -0.98 -1.26", "Si1 | 1.24 -0.69 1.24 | 0.00 0.01 -0.08 | 0.00 0.05 | 2.87 2.88", "Si2 | -1.25 -0.69 -1.24 | 0.00 0.01 0.08 | 0.00 0.05 | 2.87 2.88", "Si3 | 1.24 1.95 -1.24 | 0.00 -0.01 0.08 | 0.00 0.05 | 2.87 2.88", "Si4 | -1.25 1.95 1.24 | 0.00 -0.01 -0.08 | 0.00 0.05 | 2.87 2.88", "C3 | 2.23 2.86 0.01 | 0.04 0.04 0.00 | 0.00 0.03 | -2.82 -2.86", "Si5 | 3.31 3.94 -1.10 | 0.01 0.01 0.00 | 0.00 0.01 | 2.86 2.87"]}, "curves_in_HSE06": {"columns": "x | Q in u½Å | the cell's energy in eV above its own minimum, of C_i(+2) | of C_i(+1). Brackets mark a point that the curve leaves out, as one charge's electrons are changing their state there or before it, and a dash one that wasn't obtained.", "points": ["-2.30 | -2.49 | 2.604 | –", "-1.70 | -1.83 | 1.403 | –", "-1.12 | -1.21 | 0.603 | –", "-0.54 | -0.59 | 0.142 | (0.934)", "0.00 | 0.00 | 0.000 | 0.500", "0.25 | 0.27 | 0.030 | 0.283", "0.50 | 0.54 | 0.118 | 0.127", "0.75 | 0.81 | 0.264 | 0.032", "1.00 | 1.08 | 0.467 | 0.000", "1.52 | 1.65 | 1.072 | 0.142", "2.08 | 2.24 | 1.953 | 0.602", "2.64 | 2.85 | 3.061 | 1.400", "3.23 | 3.49 | (4.387) | 2.598"]}, "host_crystal": {"primitive_cell_Å": ["2.1783 -2.1783 0.0000", "-2.1783 0.0000 -2.1783", "2.1783 2.1783 0.0000"], "supercell_matrix": [[-3, 0, 3], [-3, 0, -3], [-3, -6, -3]], "nearest_image_Å": 13.1, "means_over_directions_in_r²SCAN": {"optical_permittivity": 6.55, "static_permittivity": 9.86, "mean_longitudinal_optical_phonon_meV": 121}, "masses_of_one_band_and_valley_in_HSE06": {"electron": {"density_of_states": 0.32, "harmonic_mean": 0.28}, "hole": {"density_of_states": 1.7, "harmonic_mean": 0.46}}}, "notes_on_the_results": {"notes_with_values_in_HSE06_unless_they_name_another_method": ["At the other charge's structure C_i(+1) has a lower electronic state than the one whose values are given: by 0.05 eV in DD-r²SCAN (net spin 1 μB).", "In HISS and r²SCAN the carrier changes its orbital on the defect between the minima. The curves keep to one orbital, so barriers beyond that change are less sure."]}, "run_times": ["HSE06 relaxation and search for lower electronic states in our DFT code, 3 runs (217 atoms): 28 to 39 s each on one H100.", "HSE06 in our DFT code: both charges' relaxations, the points of both curves, and the searches for lower electronic states (217 atoms): 272 s on one H100.", "HSE06 relaxation of the perfect supercell, and band edges in the primitive cell, in our DFT code (216 atoms): 14 s on one H200.", "HSE06 electron–phonon couplings with the band edges in our DFT code (217 atoms): 118 s on one H100.", "DD-r²SCAN in our DFT code: both charges' relaxations, the points of both curves, and the searches for lower electronic states (217 atoms): 348 s on one H100.", "DD-r²SCAN relaxation of the perfect supercell, and band edges in the primitive cell, in our DFT code (216 atoms): 19 s on one H200.", "HISS in our DFT code: both charges' relaxations, the points of both curves, and the searches for lower electronic states (217 atoms): 313 s on one H100.", "HISS relaxation of the perfect supercell, and band edges in the primitive cell, in our DFT code (216 atoms): 27 s on one H200.", "r²SCAN in our DFT code: both charges' relaxations, the points of both curves, and the searches for lower electronic states (217 atoms): 1,353 s on 32 vCPUs (AMD EPYC 9755).", "r²SCAN relaxation of the perfect supercell, and band edges in the primitive cell, in our DFT code (216 atoms): 22 s on 32 vCPUs (AMD EPYC)."]}